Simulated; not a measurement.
{"formula": "CaB2O2(OH)4", "space_group": "C2/c", "property": "infrared spectrum", "method": {"name": "r²SCAN, from the harmonic vibrations at Γ and the Born charges", "program": "dft", "known_error": "In our tests of r²SCAN on 200 measured infrared and Raman lines of 41 crystals, half of the frequencies were within 1.6% and nine in ten within 7%, soft ones worst, but no intensity was compared with a measurement."}, "notes": ["By symmetry, the optical modes are 19Ag + 20Bg, seen in Raman spectra alone; and 18Au + 18Bu, seen in infrared spectra alone.", "Only a few kinds of bond are examined in naming a mode's motion, so it may also stretch others.", "The lines are at their harmonic, transverse frequencies. Stability away from Γ wasn't calculated. Intensities are areas, averaged over directions and for a mole of the formula as it's written. A relative one has the largest as 100, and is null where symmetry forbids the line. Brackets give the direction of the field that is absorbed. Only the main shares of the kinetic energy are given.", "Harmonic stretches of bonds to H lie several per cent above the real ones.", "The remaining notes are on the crystal's structure and ground state.", "The gap in r²SCAN is typically 20 to 30% too narrow, by our tests."], "caution": "Some of these results are doubtful; see the notes after them.", "structure": {"cell": {"a": 10.02, "b": 9.524, "c": 4.42, "beta": 90.97}, "sites": [["Ca", "4e", 0, 0.2101, 0.25], ["H", "8f", 0.1149, 0.4759, 0.369], ["H", "8f", 0.2025, 0.2801, 0.7262], ["B", "8f", 0.2082, 0.0689, 0.8113], ["O", "8f", 0.1429, 0.2007, 0.7061], ["O", "8f", 0.142, 0.4166, 0.1997], ["O", "8f", 0.1669, 0.049, 0.1238]], "relaxed_in": "r²SCAN", "starting_structure": "a measured one from the Crystallography Open Database"}, "values": {"infrared_active_lines": 36, "strongest_line_cm-1": 965, "its_intensity_km_per_mol": 1612, "total_intensity_km_per_mol": 9822, "highest_polar_longitudinal_frequency_cm-1": 3708, "lines": [{"frequency_cm-1": 89, "symmetry": "Bg", "relative_intensity": null, "raman_active": true, "kinetic_energy": "Ca 62%, O 33%"}, {"frequency_cm-1": 117, "symmetry": "Bu (⊥ b)", "relative_intensity": 12, "raman_active": false, "kinetic_energy": "Ca 58%, O 38%"}, {"frequency_cm-1": 127, "symmetry": "Ag", "relative_intensity": null, "raman_active": true, "kinetic_energy": "O 57%, Ca 28%"}, {"frequency_cm-1": 146, "symmetry": "Ag", "relative_intensity": null, "raman_active": true, "kinetic_energy": "O 69%, B 17%"}, {"frequency_cm-1": 150, "symmetry": "Bg", "relative_intensity": null, "raman_active": true, "kinetic_energy": "O 62%, Ca 25%", "motion": "shifts OH groups"}, {"frequency_cm-1": 179, "symmetry": "Bg", "relative_intensity": null, "raman_active": true, "kinetic_energy": "O 55%, Ca 34%"}, {"frequency_cm-1": 192, "symmetry": "Bu (⊥ b)", "relative_intensity": 11, "raman_active": false, "kinetic_energy": "O 62%, Ca 32%"}, {"frequency_cm-1": 194, "symmetry": "Au (∥ b)", "relative_intensity": 2, "raman_active": false, "kinetic_energy": "O 70%, Ca 21%"}, {"frequency_cm-1": 196, "symmetry": "Bg", "relative_intensity": null, "raman_active": true, "kinetic_energy": "O 59%, Ca 38%"}, {"frequency_cm-1": 214, "symmetry": "Ag", "relative_intensity": null, "raman_active": true, "kinetic_energy": "O 76%, Ca 17%", "motion": "shifts OH groups"}, {"frequency_cm-1": 219, "symmetry": "Bu (⊥ b)", "relative_intensity": 1, "raman_active": false, "kinetic_energy": "O 79%, Ca 16%", "motion": "shifts OH groups"}, {"frequency_cm-1": 221, "symmetry": "Au (∥ b)", "relative_intensity": 8, "raman_active": false, "kinetic_energy": "O 67%, Ca 29%", "motion": "shifts OH groups"}, {"frequency_cm-1": 252, "symmetry": "Ag", "relative_intensity": null, "raman_active": true, "kinetic_energy": "O 70%, Ca 28%"}, {"frequency_cm-1": 275, "symmetry": "Ag", "relative_intensity": null, "raman_active": true, "kinetic_energy": "O 88%", "motion": "shifts OH groups"}, {"frequency_cm-1": 296, "symmetry": "Au (∥ b)", "relative_intensity": 1, "raman_active": false, "kinetic_energy": "O 84%", "motion": "shifts OH groups"}, {"frequency_cm-1": 297, "symmetry": "Bg", "relative_intensity": null, "raman_active": true, "kinetic_energy": "O 58%, Ca 38%"}, {"frequency_cm-1": 307, "symmetry": "Bu (⊥ b)", "relative_intensity": 12, "raman_active": false, "kinetic_energy": "O 53%, Ca 35%"}, {"frequency_cm-1": 323, "symmetry": "Au (∥ b)", "relative_intensity": 0, "raman_active": false, "kinetic_energy": "O 81%", "motion": "shifts OH groups"}, {"frequency_cm-1": 334, "symmetry": "Bg", "relative_intensity": null, "raman_active": true, "kinetic_energy": "O 93%", "motion": "shifts OH groups"}, {"frequency_cm-1": 348, "symmetry": "Bu (⊥ b)", "relative_intensity": 0, "raman_active": false, "kinetic_energy": "O 83%", "motion": "shifts OH groups"}, {"frequency_cm-1": 366, "symmetry": "Ag", "relative_intensity": null, "raman_active": true, "kinetic_energy": "O 81%", "motion": "shifts OH groups"}, {"frequency_cm-1": 396, "symmetry": "Bg", "relative_intensity": null, "raman_active": true, "kinetic_energy": "O 88%", "motion": "shifts OH groups"}, {"frequency_cm-1": 401, "symmetry": "Bu (⊥ b)", "relative_intensity": 34, "raman_active": false, "kinetic_energy": "H 70%, O 24%", "motion": "turns OH groups"}, {"frequency_cm-1": 407, "symmetry": "Au (∥ b)", "relative_intensity": 2, "raman_active": false, "kinetic_energy": "O 53%, H 44%"}, {"frequency_cm-1": 417, "symmetry": "Bu (⊥ b)", "relative_intensity": 0, "raman_active": false, "kinetic_energy": "O 83%", "motion": "shifts OH groups"}, {"frequency_cm-1": 433, "symmetry": "Au (∥ b)", "relative_intensity": 0, "raman_active": false, "kinetic_energy": "H 56%, O 40%"}, {"frequency_cm-1": 436, "symmetry": "Ag", "relative_intensity": null, "raman_active": true, "kinetic_energy": "O 85%", "motion": "shifts OH groups"}, {"frequency_cm-1": 504, "symmetry": "Bg", "relative_intensity": null, "raman_active": true, "kinetic_energy": "O 86%", "motion": "shifts OH groups"}, {"frequency_cm-1": 518, "symmetry": "Bg", "relative_intensity": null, "raman_active": true, "kinetic_energy": "O 85%"}, {"frequency_cm-1": 518, "symmetry": "Au (∥ b)", "relative_intensity": 0, "raman_active": false, "kinetic_energy": "O 88%", "motion": "shifts OH groups"}, {"frequency_cm-1": 534, "symmetry": "Au (∥ b)", "relative_intensity": 0, "raman_active": false, "kinetic_energy": "O 80%", "motion": "shifts OH groups"}, {"frequency_cm-1": 554, "symmetry": "Ag", "relative_intensity": null, "raman_active": true, "kinetic_energy": "O 86%", "motion": "shifts OH groups"}, {"frequency_cm-1": 564, "symmetry": "Bu (⊥ b)", "relative_intensity": 0, "raman_active": false, "kinetic_energy": "O 86%", "motion": "shifts OH groups"}, {"frequency_cm-1": 625, "symmetry": "Bu (⊥ b)", "relative_intensity": 1, "raman_active": false, "kinetic_energy": "O 52%, H 27%, B 21%"}, {"frequency_cm-1": 630, "symmetry": "Ag", "relative_intensity": null, "raman_active": true, "kinetic_energy": "O 66%, B 23%"}, {"frequency_cm-1": 643, "symmetry": "Ag", "relative_intensity": null, "raman_active": true, "kinetic_energy": "H 95%", "motion": "turns OH groups"}, {"frequency_cm-1": 674, "symmetry": "Bu (⊥ b)", "relative_intensity": 2, "raman_active": false, "kinetic_energy": "H 62%, O 37%", "motion": "turns OH groups"}, {"frequency_cm-1": 678, "symmetry": "Bg", "relative_intensity": null, "raman_active": true, "kinetic_energy": "O 90%"}, {"frequency_cm-1": 685, "symmetry": "Au (∥ b)", "relative_intensity": 0, "raman_active": false, "kinetic_energy": "O 91%"}, {"frequency_cm-1": 691, "symmetry": "Bg", "relative_intensity": null, "raman_active": true, "kinetic_energy": "H 85%", "motion": "turns OH groups"}, {"frequency_cm-1": 723, "symmetry": "Ag", "relative_intensity": null, "raman_active": true, "kinetic_energy": "O 53%, H 41%"}, {"frequency_cm-1": 732, "symmetry": "Bu (⊥ b)", "relative_intensity": 4, "raman_active": false, "kinetic_energy": "O 72%, H 20%"}, {"frequency_cm-1": 737, "symmetry": "Ag", "relative_intensity": null, "raman_active": true, "kinetic_energy": "H 53%, O 45%", "motion": "turns OH groups"}, {"frequency_cm-1": 800, "symmetry": "Bg", "relative_intensity": null, "raman_active": true, "kinetic_energy": "B 54%, O 40%", "motion": "stretches B–O"}, {"frequency_cm-1": 805, "symmetry": "Au (∥ b)", "relative_intensity": 21, "raman_active": false, "kinetic_energy": "O 47%, B 45%", "motion": "stretches B–O"}, {"frequency_cm-1": 884, "symmetry": "Bg", "relative_intensity": null, "raman_active": true, "kinetic_energy": "H 52%, B 34%"}, {"frequency_cm-1": 890, "symmetry": "Bu (⊥ b)", "relative_intensity": 57, "raman_active": false, "kinetic_energy": "B 59%, O 21%, H 19%", "motion": "stretches B–O"}, {"frequency_cm-1": 925, "symmetry": "Au (∥ b)", "relative_intensity": 3, "raman_active": false, "kinetic_energy": "B 43%, O 42%", "motion": "stretches B–O"}, {"frequency_cm-1": 936, "symmetry": "Bg", "relative_intensity": null, "raman_active": true, "kinetic_energy": "O 52%, H 36%"}, {"frequency_cm-1": 950, "symmetry": "Bu (⊥ b)", "relative_intensity": 11, "raman_active": false, "kinetic_energy": "B 57%, O 31%", "motion": "stretches B–O"}, {"frequency_cm-1": 955, "symmetry": "Ag", "relative_intensity": null, "raman_active": true, "kinetic_energy": "B 63%, O 30%", "motion": "stretches B–O"}, {"frequency_cm-1": 962, "symmetry": "Ag", "relative_intensity": null, "raman_active": true, "kinetic_energy": "B 57%, O 40%", "motion": "stretches B–O"}, {"frequency_cm-1": 965, "symmetry": "Bu (⊥ b)", "relative_intensity": 100, "raman_active": false, "kinetic_energy": "B 64%, O 35%", "motion": "stretches B–O"}, {"frequency_cm-1": 966, "symmetry": "Bg", "relative_intensity": null, "raman_active": true, "kinetic_energy": "B 65%, H 24%", "motion": "stretches B–O"}, {"frequency_cm-1": 985, "symmetry": "Au (∥ b)", "relative_intensity": 28, "raman_active": false, "kinetic_energy": "H 73%, B 17%", "motion": "turns OH groups"}, {"frequency_cm-1": 999, "symmetry": "Au (∥ b)", "relative_intensity": 0, "raman_active": false, "kinetic_energy": "B 62%, O 21%, H 17%", "motion": "stretches B–O"}, {"frequency_cm-1": 1011, "symmetry": "Ag", "relative_intensity": null, "raman_active": true, "kinetic_energy": "B 65%, O 22%", "motion": "stretches B–O"}, {"frequency_cm-1": 1049, "symmetry": "Au (∥ b)", "relative_intensity": 54, "raman_active": false, "kinetic_energy": "B 48%, O 41%", "motion": "stretches B–O"}, {"frequency_cm-1": 1060, "symmetry": "Bg", "relative_intensity": null, "raman_active": true, "kinetic_energy": "B 42%, O 37%, H 21%", "motion": "stretches B–O"}, {"frequency_cm-1": 1161, "symmetry": "Ag", "relative_intensity": null, "raman_active": true, "kinetic_energy": "H 75%, B 17%", "motion": "turns OH groups"}, {"frequency_cm-1": 1169, "symmetry": "Au (∥ b)", "relative_intensity": 3, "raman_active": false, "kinetic_energy": "H 83%", "motion": "turns OH groups"}, {"frequency_cm-1": 1186, "symmetry": "Bg", "relative_intensity": null, "raman_active": true, "kinetic_energy": "H 80%", "motion": "turns OH groups"}, {"frequency_cm-1": 1188, "symmetry": "Bu (⊥ b)", "relative_intensity": 46, "raman_active": false, "kinetic_energy": "H 71%, B 21%", "motion": "turns OH groups"}, {"frequency_cm-1": 1276, "symmetry": "Bu (⊥ b)", "relative_intensity": 6, "raman_active": false, "kinetic_energy": "H 78%", "motion": "turns OH groups"}, {"frequency_cm-1": 1294, "symmetry": "Bg", "relative_intensity": null, "raman_active": true, "kinetic_energy": "H 63%, B 29%", "motion": "turns OH groups"}, {"frequency_cm-1": 1310, "symmetry": "Ag", "relative_intensity": null, "raman_active": true, "kinetic_energy": "H 85%", "motion": "turns OH groups"}, {"frequency_cm-1": 1313, "symmetry": "Au (∥ b)", "relative_intensity": 12, "raman_active": false, "kinetic_energy": "H 74%, B 20%", "motion": "turns OH groups"}, {"frequency_cm-1": 3369, "symmetry": "Bu (⊥ b)", "relative_intensity": 83, "raman_active": false, "kinetic_energy": "H 94%", "motion": "stretches O–H"}, {"frequency_cm-1": 3374, "symmetry": "Ag", "relative_intensity": null, "raman_active": true, "kinetic_energy": "H 94%", "motion": "stretches O–H"}, {"frequency_cm-1": 3480, "symmetry": "Bg", "relative_intensity": null, "raman_active": true, "kinetic_energy": "H 94%", "motion": "stretches O–H"}, {"frequency_cm-1": 3481, "symmetry": "Au (∥ b)", "relative_intensity": 36, "raman_active": false, "kinetic_energy": "H 94%", "motion": "stretches O–H"}, {"frequency_cm-1": 3679, "symmetry": "Bg", "relative_intensity": null, "raman_active": true, "kinetic_energy": "H 94%", "motion": "stretches O–H"}, {"frequency_cm-1": 3680, "symmetry": "Ag", "relative_intensity": null, "raman_active": true, "kinetic_energy": "H 94%", "motion": "stretches O–H"}, {"frequency_cm-1": 3690, "symmetry": "Au (∥ b)", "relative_intensity": 40, "raman_active": false, "kinetic_energy": "H 94%", "motion": "stretches O–H"}, {"frequency_cm-1": 3698, "symmetry": "Bu (⊥ b)", "relative_intensity": 15, "raman_active": false, "kinetic_energy": "H 94%", "motion": "stretches O–H"}]}, "ground_state": {"method": "r²SCAN", "program": "dft", "energy_above_hull_meV_per_atom": 1, "magnetic_order": "none"}, "notes_on_the_results": {"notes": ["The second strongest line, at 3369 cm⁻¹, is 83% as strong as the strongest, so a small error could make them change places.", "The Born charges, as means over directions and each element's atoms, are 2.45 for Ca, 0.52 for H, 2.28 for B and −1.51 for O. A line's dipole needn't follow from the mean Born charges, since their principal values run from 0.30 to 1.00 for H and from −2.41 to −1.03 for O."]}, "run_times": {"this_property": ["r²SCAN DFPT Γ-point phonons, permittivity and Born charges with their ground state (26 atoms, 40 k-points, further k-points of its own for the field's response): 39 s on 16 vCPUs (Intel Xeon)."]}}